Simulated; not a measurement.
{"formula": "Sr3P2O2S6", "space_group": "P-3m1", "property": "spin–orbit splittings at the band edges", "method": {"name": "r²SCAN with spin–orbit coupling", "program": "dft", "known_error": "In our tests on 11 semiconductors with no atom heavier than tellurium, r²SCAN's split-off energies were typically 5% under the measured ones (in Carrier and Wei, arXiv:cond-mat/0403409), while its gaps are usually too narrow, and its spin splittings have had only one test against measurement (Sakano et al., arXiv:1205.3005)."}, "notes": ["The bands, and so the gap, were made self-consistent with spin–orbit coupling, with no atom moved.", "The crystal has an inversion, which with time reversal keeps every level twofold, so no band's spins are split.", "The remaining notes are on the crystal's structure and ground state.", "The gap in r²SCAN is typically 20 to 30% too narrow, by our tests."], "structure": {"cell": {"a": 6.761, "c": 7.428}, "sites": [["Sr", "1a", 0, 0, 0], ["Sr", "2d", "1/3", "2/3", 0.3471], ["P", "2d", "1/3", "2/3", 0.8215], ["O", "2d", "1/3", "2/3", 0.0251], ["S", "6i", 0.1741, 0.8259, 0.7077]], "relaxed_in": "r²SCAN", "starting_structure": "a calculated one, made by putting other elements into a structure from the Materials Project or the Crystallography Open Database and relaxing it with the learned potential PET-OMat"}, "values": {"r²SCAN_gap_without_the_coupling_eV": 2.17, "r²SCAN_gap_with_the_coupling_eV": 2.17, "valence_top_at": "Γ", "conduction_bottom_at": "Γ", "valence_spin_splitting_meV": 0, "valence_spin_splitting_coefficient_α_eV_Å": 0, "conduction_spin_splitting_meV": 0, "conduction_spin_splitting_coefficient_α_eV_Å": 0}, "ground_state": {"method": "r²SCAN", "program": "dft", "energy_above_hull_meV_per_atom": 53, "magnetic_order": "none"}, "notes_on_the_results": {"notes": ["Without the coupling, neither edge is a threefold level that lies clear of the other bands, so no split-off energy is given."]}, "run_times": {"this_property": ["r²SCAN+SOC single point with band energies (13 atoms, 36 k-points, with a search for the band edges over many further k-points): 13 s on 16 vCPUs (AMD EPYC)."]}}